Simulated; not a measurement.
{"formula": "Sr2RuO4", "space_group": "I4/mmm", "property": "orbital make-up of the electronic states", "method": {"name": "r²SCAN, with Löwdin's projections of the states", "program": "our DFT code", "known_error": "In our tests on 61 crystals, our DFT code and VASP agreed within 0.05 eV on a centre and 1 point on a share nine times in ten, but another choice of orbitals often changes a share by 10 to 60% of itself, and typically moves a centre by 0.1 eV, or by 0.3 for an early metal's d and 0.7 for a metal's p."}, "notes": ["Our DFT code projects the states on free atoms' orbitals, made orthogonal by Löwdin's method, and our own script averages over energy, so counts and shares are approximate.", "A shell's centre is the mean energy of the middle 80% of its filled states, over all its element's atoms, and its marks are the means around their 10% and 90% points. Its count includes its share of the bonds, so a formally empty shell has one too.", "What a shell has below the lowest energy that is counted, as in the 2s bands of N, O and F, is left out, so its count can be short.", "Energies are from the Fermi level, and states are counted down to −12 eV. A shell may have gaps between its marks, so its centre is a mean and needn't be a level. Weight in a distant band can pull a mark far out, and the centre too.", "Densities of states are of both spins, and are converged to about 5%, except beside narrow peaks and in dips. Those at the Fermi level are averaged over about 0.1 eV, so beside a steep edge they take in its tail.", "The rest of the states lies in shells that aren't named, such as most elements' outer s, or in no orbital, as between the atoms. Most metals' empty p shells aren't projected on, so their neighbours' counts and shares take in part of that weight.", "The empty d shell of Sr is projected on for the shares, and not for the counts.", "The d shell of Sr is wide enough to take in part of the neighbours' states, so its weight at the Fermi level can be too high.", "The remaining notes are on the crystal's structure and ground state.", "Without a U, r²SCAN can turn an insulating oxide or halide with moments into a metal.", "r²SCAN can give a metal moments that are too large, or that the real one lacks, and can choose the wrong order."], "caution": "The crystal's structure or ground state is in some doubt; see the notes after the results.", "structure": {"cell": {"a": 3.89, "c": 12.691}, "sites": [["Sr", "4e", 0, 0, 0.3538], ["Ru", "2a", 0, 0, 0], ["O", "4c", 0, 0.5, 0], ["O", "4e", 0, 0, 0.1618]], "relaxed_in": "r²SCAN", "starting_structure": "a measured one from the Crystallography Open Database"}, "values": {"filled_shells": {"Ru 4d": {"electrons_per_atom": 5.9, "centre_eV": -4.03, "lower_mark_eV": -7.4, "upper_mark_eV": -0.4}, "O 2p": {"electrons_per_atom": 5.1, "centre_eV": -3.86, "lower_mark_eV": -6.6, "upper_mark_eV": -1.9}}, "states_at_the_fermi_level_per_eV_per_atom": 0.22, "mean_states_per_eV_per_atom_in_ranges_from_the_fermi_level": {"−1.5 to 0 eV": 0.35, "−0.3 to 0 eV": 0.31, "0 to 0.3 eV": 0.19, "0 to 1.5 eV": 0.22}, "shares_at_the_fermi_level_percent": {"Ru 4d": 65, "O 2p": 29, "Sr 4d": 4, "the rest": 2}, "states_at_the_fermi_level_per_eV_per_atom_of_its_element": {"Sr 4d": 0.03, "Ru 4d": 1.0, "O 2p": 0.11}}, "ground_state": {"method": "r²SCAN", "program": "our DFT code", "energy_above_hull_meV_per_atom": 0, "magnetic_order": "ferromagnetic", "kind_of_order_is_decided_in_this_method": false}, "notes_on_the_results": {"notes": ["Within 1.5 eV of the Fermi level the density of states, per eV and atom and averaged over about 0.1 eV, is highest (0.48) at −1.30 eV. It stays above half of that from −1.48 to −0.03 eV. Within 1.5 eV of the Fermi level it is lowest (0.11) at the upper end of that range.", "The remaining notes are on the crystal's structure and ground state.", "The magnetic order is undecided, since the lowest states are too close to rank with confidence.", "The Ru ions lie on a symmetry axis and, by a rough count from the net moment, may have their d level partly filled, and no run started from a Jahn–Teller distortion that alternates from ion to ion. So r²SCAN could have missed a gap that needs such a distortion, or an order of the orbitals or charges.", "The ground state leaves out spin–orbit coupling, which is strong on Ru, and can change or remove the moments, and with them the order and any gap."]}, "run_times": {"this_property": ["Our DFT code, r²SCAN single point with density of states, 2 runs (7 atoms, 10×10×10 k-mesh, 18×18×18 k-mesh for the density of states, spin-polarised): 35 to 39 s each on 16 vCPUs (AMD EPYC).", "Of these, the runs added for the analysis of the shells used 9.3 vCPU-minutes.", "Of these, the runs added for the analysis of the Fermi level used 10 vCPU-minutes."]}}